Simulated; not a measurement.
{"formula": "Fe4O5F3", "space_group": "P-1", "property": "magnetic ground state among collinear orders", "method": {"name": "r²SCAN+U (U = 2.5 eV on Fe)", "program": "dft", "known_error": "On oxides and halides with a U in our tests, it told rightly whether a magnet has a net moment or is an antiferromagnet in 158 of 184, missed measured ordered moments by 0.3 μB on average, and gave an order to 10 of 11 that really have none. Its competing phases and elements may have used any of our builds. Put on one zero, their energies agreed within 0.13 meV per atom in nine of ten, but about one magnetic run in fifty ended in another state."}, "notes": ["The moments are spins alone, and a site's is that within a sphere whose radius is about 0.4 of its atom's shortest bond.", "A label such as Fe1 counts that element's sites, in the structure's order.", "In our tests on oxides, the gap in r²SCAN with a U missed measured ones by 0.5 eV on average, and was about as often too wide as too narrow."], "caution": "Some of these results are doubtful; see the notes after them.", "values": {"magnetic_order": "ferrimagnetic", "kind_of_order_is_decided_in_this_method": true, "net_moment_μB_per_formula_unit": 4.0, "magnetisation_T": 0.36, "site_moments_μB": {"Fe1": 3.53, "Fe2": 4.01, "Fe3": -3.97, "Fe4": 3.31, "Fe5": 3.83, "Fe6": -3.83, "O1": 0.03, "O2": 0.17, "O3": 0.05, "O4": -0.03, "O5": -0.1, "F1": 0.06, "F2": -0.05, "F3": 0.05}, "list_of_orders": [{"order": "spins opposed in none of the Fe4–Fe5 pairs at 2.93 Å, none of the Fe3–Fe6 pairs at 3.03 Å, none of the Fe2–Fe6 pairs at 3.03 Å, all of the Fe5–Fe6 pairs at 3.37 Å, all of the Fe4–Fe6 pairs at 3.49 Å, all of the Fe3–Fe5 pairs at 3.52 Å and all of the Fe3–Fe4 pairs at 3.56 Å", "energy_meV_per_magnetic_atom": -117}, {"order": "spins opposed in all of the Fe4–Fe5 pairs at 2.93 Å, all of the Fe3–Fe6 pairs at 3.03 Å, none of the Fe2–Fe6 pairs at 3.03 Å, all of the Fe5–Fe6 pairs at 3.37 Å, none of the Fe4–Fe6 pairs at 3.49 Å, none of the Fe3–Fe5 pairs at 3.52 Å and all of the Fe3–Fe4 pairs at 3.56 Å", "energy_meV_per_magnetic_atom": -112}, {"order": "spins opposed in none of the Fe4–Fe5 pairs at 2.93 Å, all of the Fe3–Fe6 pairs at 3.03 Å, none of the Fe2–Fe6 pairs at 3.03 Å, all of the Fe5–Fe6 pairs at 3.37 Å, all of the Fe4–Fe6 pairs at 3.49 Å, none of the Fe3–Fe5 pairs at 3.52 Å and none of the Fe3–Fe4 pairs at 3.56 Å", "energy_meV_per_magnetic_atom": -111}, {"order": "the ground state's order (spins opposed in none of the Fe4–Fe5 pairs at 2.93 Å, none of the Fe3–Fe6 pairs at 3.03 Å, all of the Fe2–Fe6 pairs at 3.03 Å, all of the Fe5–Fe6 pairs at 3.37 Å, all of the Fe4–Fe6 pairs at 3.49 Å, all of the Fe3–Fe5 pairs at 3.52 Å and all of the Fe3–Fe4 pairs at 3.56 Å)", "energy_meV_per_magnetic_atom": -108}, {"order": "parallel spins", "energy_meV_per_magnetic_atom": 0}]}, "structure": {"cell": {"a": 4.626, "b": 5.495, "c": 10.158, "alpha": 95.54, "beta": 90.14, "gamma": 91.53}, "sites": [["Fe", "1a", 0, 0, 0], ["Fe", "1e", 0.5, 0.5, 0], ["Fe", "1f", 0.5, 0, 0.5], ["Fe", "1g", 0, 0.5, 0.5], ["Fe", "2i", 0.0271, 0.2538, 0.7394], ["Fe", "2i", 0.4349, 0.772, 0.7546], ["O", "2i", 0.1899, 0.532, 0.6627], ["O", "2i", 0.1884, 0.261, 0.925], ["O", "2i", 0.1954, 0.755, 0.43], ["O", "2i", 0.2872, 0.7751, 0.9303], ["O", "2i", 0.3045, 0.0369, 0.6712], ["F", "2i", 0.2077, 0.0267, 0.1809], ["F", "2i", 0.3003, 0.2611, 0.415], ["F", "2i", 0.3156, 0.5161, 0.1788]], "relaxed_in": "r²SCAN+U (U = 2.5 eV on Fe)", "starting_structure": "a calculated one from the Materials Project"}, "ground_state": {"method": "r²SCAN+U", "program": "dft", "energy_above_hull_meV_per_atom": 83}, "notes_on_the_results": {"notes": ["By their coarse meshes of k-points, the list's energies can be several meV off.", "Another structure of this formula, one from the Materials Project in space group Amm2, lies 18 meV per atom below the crystal.", "Spins are parallel out to 2.99 Å, and opposed in all of the Fe2–Fe6 pairs at 3.05 Å and in none of the Fe1–Fe5 pairs at 3.11 Å.", "This is the lowest state found from 67 collinear starts. The list's distances and energies, per Fe, are from rougher runs with fewer k-points, on the structure relaxed from parallel spins. With the two compared states relaxed and with the full k-points, this state lies 128 meV per Fe below parallel spins. The order that is lowest in the list ends 4.3 meV per Fe above this one. The list leaves out further states, from −111 up.", "The electrons with a U may settle in several states, and this is the lowest that a search found in this cell."]}}